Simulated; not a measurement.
{"formula": "BaAgVS4", "space_group": "P2_1/m", "property": "Bader charges", "method": {"name": "r²SCAN+rVV10, with Bader's analysis of the density", "program": "our DFT code", "known_error": "In our tests on over 100 crystals, our DFT code's and VASP's mean charges of an element differed by 0.01 e in the median, and by about 0.3 e at most, in perchlorates, where our DFT code's match a calculation with all the electrons."}, "notes": ["Sites are numbered by element in the order of the structure's list, and are given only where an element's atoms differ by 0.05 e or more.", "A Bader charge is not an oxidation state: in a salt it's usually smaller, and in an alloy it also counts how the atoms share the space.", "Our own script averages the atoms' charges, and gives any maximum of the density on a bond between two like atoms of a non-metal or metalloid to those atoms.", "The remaining notes are on the crystal's structure and ground state.", "r²SCAN+rVV10 puts Cu's and Ag's filled d levels too high, so such a compound's gap is typically 0.6 to 1.1 eV too narrow, and can close."], "values": {"mean_charges_e": {"Ag": 0.47, "Ba": 1.53, "V": 1.58, "S": -0.9}, "charges_of_unlike_sites_e": {"S1": -1.07, "S2": -0.79, "S3": -0.87}, "mean_basin_volumes_Å3": {"Ag": 19.5, "Ba": 26.8, "V": 9.2, "S": 27.5}}, "structure": {"cell": {"a": 5.778, "b": 6.878, "c": 8.759, "beta": 108.04}, "sites": [["Ag", "2e", 0.2259, 0.25, 0.3926], ["Ba", "2e", 0.2239, 0.25, 0.9088], ["V", "2e", 0.6829, 0.25, 0.3019], ["S", "2e", 0.8362, 0.25, 0.1017], ["S", "2e", 0.9286, 0.25, 0.5396], ["S", "4f", 0.4545, -0.0018, 0.2687]], "relaxed_in": "r²SCAN+rVV10", "starting_structure": "a calculated one from the Alexandria database"}, "ground_state": {"method": "r²SCAN+rVV10", "program": "our DFT code", "energy_above_hull_meV_per_atom": 45, "magnetic_order": "none"}, "run_times": {"this_property": ["Our DFT code, r²SCAN+rVV10 single point with Bader charges (14 atoms, 144 k-points): 13 s on 16 vCPUs (AMD EPYC)."]}}